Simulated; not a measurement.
{"formula": "Sr3Al3Ge2", "space_group": "Cmcm", "property": "plasma frequency and Fermi velocity", "method": {"name": "r²SCAN", "program": "The DFT code and BoltzTraP2 26.3.1", "known_error": "In our tests on 28 metals, its plasma frequencies missed the measured ones by 13% in the median and were mostly too high, most of all in the magnets Fe and FeSn, at 1.7 and 2.6 times the measured."}, "notes": ["BoltzTraP2 interpolated the bands from 258 irreducible k-points. The sums over the Fermi surface are at 300 K, without spin–orbit coupling. The plasma frequency is Drude's, unscreened. All electrons are taken to have one mean free path λ, which isn't calculated. Correlations that make electrons heavier are left out."], "values": {"plasma_frequency_eV": 2.39, "rms_fermi_velocity_1e5_m_per_s": 4.1, "resistivity_times_mean_free_path_1e-16_ohm_m2": 40.2, "lowest_plasma_frequency_eV": 1.23, "highest_plasma_frequency_eV": 3.34, "resistivity_times_mean_free_path_along_best_axis_1e-16_ohm_m2": 22.4, "resistivity_times_mean_free_path_along_worst_axis_1e-16_ohm_m2": 94.7}, "structure": {"cell": {"a": 4.248, "b": 12.328, "c": 16.684}, "sites": [["Sr", "4c", 0, 0.0395, 0.25], ["Sr", "8f", 0, 0.3412, 0.0937], ["Al", "4c", 0, 0.7601, 0.25], ["Al", "8f", 0, 0.0671, 0.056], ["Ge", "8f", 0, 0.3619, 0.6192]], "relaxed_in": "r²SCAN", "starting_structure": "a calculated one from the Alexandria database"}, "ground_state": {"method": "r²SCAN", "program": "dft", "energy_above_hull_meV_per_atom": 59, "magnetic_order": "none"}, "notes_on_the_results": {"notes": ["The plasma frequency is 3.34 eV along a, 2.12 along b and 1.23 along c, with a root mean square of 2.39. On their own k-mesh, these sums have 0.35 states per eV and atom at the Fermi level.", "The resistivity times λ is 22.4 × 10⁻¹⁶ Ω m² along a, 51.6 along b and 94.7 along c, with a harmonic mean of 40.2."]}, "run_times": {"this_property": ["r²SCAN single point with band energies, 5 runs (16 atoms, 120 k-points): from 14 s (bands at 50 k-points) to 31 s (bands at 320 k-points) on 16 vCPUs (AMD EPYC), summing to 1.8 min.", "BoltzTraP2, band interpolation and Boltzmann transport, 3 runs (16 atoms, 7 bands): from 3 s (50 irreducible k-points) to 3 s (258 irreducible k-points) on 4 vCPUs, summing to 9 s.", "Together these used 30 vCPU-minutes."]}}